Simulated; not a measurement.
{"formula": "CaAg3Al2", "space_group": "P6/mmm", "property": "electric field gradients and quadrupole couplings", "method": {"name": "r²SCAN", "program": "dft", "known_error": "In our tests on 74 crystals, 83 quadrupole couplings of various elements lay typically 10% from the measured ones, and within 25% four times in five, though small ones can be far off."}, "notes": ["The gradients are for atoms at rest. Vzz is the tensor's principal value of largest size. A coupling is the size of eQVzz/h, for the isotope's tabulated quadrupole moment Q (Stone, IAEA, INDC(NDS)-0833, 2021)."], "caution": "Some of these results are doubtful; see the notes after them.", "structure": {"cell": {"a": 5.66, "c": 4.259}, "sites": [["Ca", "1a", 0, 0, 0], ["Ag", "3g", 0.5, 0, 0.5], ["Al", "2c", "1/3", "2/3", 0]], "relaxed_in": "r²SCAN", "starting_structure": "a calculated one from the Open Quantum Materials Database"}, "values": {"sites": {"Ca": {"Vzz_1e21_V_per_m2": 1.04, "asymmetry": 0.0, "isotope": "43Ca", "quadrupole_coupling_size_MHz": 1.02, "highest_NQR_line_MHz": 0.219}, "Ag": {"Vzz_1e21_V_per_m2": 3.81, "asymmetry": 0.55}, "Al": {"Vzz_1e21_V_per_m2": -2.07, "asymmetry": 0.0, "Vzz_axis": "along c", "isotope": "27Al", "quadrupole_coupling_size_MHz": 7.34, "highest_NQR_line_MHz": 2.2}}}, "ground_state": {"method": "r²SCAN", "program": "dft", "energy_above_hull_meV_per_atom": 35, "magnetic_order": "none"}, "notes_on_the_results": {"notes": ["By Löwdin's projections, Al's p orbital along the axis of Vzz holds 1.00 electrons, and the two across it 0.85 each on average. These counts move charge from anions to cations, so they compare only between sites with like neighbours, and to about 0.03 electron. In our tests an imbalance of under 0.2 electron followed the gradient poorly.", "At Ca and Ag, a coarser mesh of k-points may change the gradient by up to a quarter, or by 0.04 × 10²¹ V/m² where it is small.", "The remaining notes are on the crystal's structure and ground state.", "The crystal lies 35 meV per atom above another structure of this formula, one built by analogy with a form of LaAg₃Al₂, in space group Cmmm."]}, "run_times": {"this_property": ["r²SCAN single point with electric field gradients (6 atoms, 4,275 k-points): 9 s on 16 vCPUs (AMD EPYC).", "r²SCAN single point with electric field gradients (6 atoms, 1,815 k-points): 14 s on 4 vCPUs (Intel Xeon).", "r²SCAN single point (6 atoms, 972 k-points): 14 s on 4 vCPUs (Intel Xeon).", "Together these used 4.3 vCPU-minutes."]}}